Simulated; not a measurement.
{"formula": "Rb2PbI2F2", "space_group": "I4/mmm", "property": "refractive index and optical absorption", "method": {"name": "r²SCAN+rVV10 by independent particles, moved to HSE06's gap, without excitons, local fields, phonons or spin–orbit coupling", "program": "dft", "known_error": "In our tests on 54 crystals with direct gaps over 1.2 eV, it missed the refractive index measured below the gap by 3% on average, while Abbe numbers were about a quarter too high, and absorption near the edge was often only half the measured."}, "notes": ["If p, d or f levels of Pb and I form a band edge, spin–orbit coupling mixes them, which can brighten a weak or forbidden transition, though not one that parity forbids, and can shrink the spread between polarisations.", "The onsets share the error of HSE06's gap. In our tests on ten halides of Tl or Pb, HSE06 without spin–orbit coupling missed the measured gap by 0.3 eV on average, either way.", "In our tests on five halides of Tl or Pb, HSE06's gap with the coupling was 0.4 to 1.0 eV narrower than the measured one.", "Coordinates of k are in the reciprocal axes of the conventional cell.", "The remaining notes are on the crystal's structure and ground state.", "Without spin–orbit coupling, the gap in r²SCAN+rVV10 of a halide of Tl or Pb is typically about 10% too narrow.", "With spin–orbit coupling a gap in r²SCAN+rVV10 is usually too narrow, so it needn't be nearer the real one than the gap without."], "caution": "Some of these results are doubtful; see the notes after them.", "structure": {"cell": {"a": 4.899, "c": 18.137}, "sites": [["Rb", "4e", 0, 0, 0.3858], ["Pb", "2a", 0, 0, 0], ["I", "4e", 0, 0, 0.1764], ["F", "4c", 0, 0.5, 0]], "relaxed_in": "r²SCAN+rVV10", "starting_structure": "a calculated one from the Alexandria database"}, "values": {"refractive_index_at_long_wavelengths": 1.91, "electronic_permittivity": 3.64, "refractive_index_at_589_nm": 1.98, "refractive_index_at_589_nm_by_polarisation": {"across c": 1.84, "along c": 2.22}, "birefringence_at_long_wavelengths": 0.301, "birefringence_at_589_nm": 0.371, "abbe_number": 18, "onset_of_direct_absorption_at_1_per_μm_eV": 3.91, "onset_above_band_gap_eV": 0.03, "onset_of_direct_absorption_at_10_per_μm_eV": 4.71, "direct_absorption_at_589_nm_per_μm": 0, "efficiency_of_an_ideal_solar_cell_0.5_μm_thick_by_direct_absorption_percent": 0.1}, "ground_state": {"method": "r²SCAN+rVV10", "program": "dft", "energy_above_hull_meV_per_atom": 48, "magnetic_order": "none"}, "notes_on_the_results": {"notes": ["Every transition is moved up by 0.54 eV, which makes the least direct gap 3.88 eV, as in HSE06. That is also its band gap.", "The transition across r²SCAN+rVV10's least direct gap, at the zone-boundary point k = (0.5, 0.5, 0), is weak: its Kane energy 2|p|²/m is 0.80 eV, as a mean over polarisations (1.2 across c and 0.00 along c). The first transition at that point whose mean Kane energy is 1 eV or more lies 0.19 eV higher.", "Some polarisation reaches 1 per μm at 3.89 eV, and at 4.26 eV all of them do, a spread of 0.37 eV. By axis, it is first reached at 3.89 eV across c and 4.26 eV along c.", "Up to 11 eV, the mean ε₂, smoothed by 0.1 eV, has peaks of 0.58 at 4.3 eV, 11 at 5.1 eV and 5.1 at 8.7 eV.", "Spin–orbit coupling, which is left out, narrows the least direct gap by 0.91 eV, and may move the onsets by as much. A solar cell's efficiency could be far from this one."]}, "run_times": {"this_property": ["HSE06 single point with band energies (7 atoms, 25 k-points, bands at 5 k-points): 20 s on 16 vCPUs (Intel Xeon).", "r²SCAN+rVV10 single point with independent-particle optics (7 atoms, 72 k-points, 79 bands, k·p interpolation between the k-points): 50 s on 4 vCPUs (Intel Xeon).", "r²SCAN+rVV10 single point with independent-particle optics (7 atoms, 72 k-points, 1 k-point for the optics, 17 empty bands): 24 s on 4 vCPUs (Intel Xeon).", "Together these used 10 vCPU-minutes."]}}